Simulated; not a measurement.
{"formula": "Rb2CaPuO6", "space_group": "Fm-3m", "property": "refractive index and optical absorption", "method": {"name": "r²SCAN by independent particles, moved to HSE06's gap, without excitons, local fields, phonons or spin–orbit coupling", "program": "dft", "known_error": "In our tests on 54 crystals with direct gaps over 1.2 eV, it missed the refractive index measured below the gap by 3% on average, while Abbe numbers were about a quarter too high, and absorption near the edge was often only half the measured."}, "notes": ["The onsets share the error of HSE06's gap. In our three tests on gaps that end in an empty f level, HSE06 without spin–orbit coupling lay 0 to 1.1 eV above the measured optical gap.", "Coordinates of k are in the reciprocal axes of the conventional cell.", "The remaining notes are on the crystal's structure and ground state.", "The ground state's two gaps alone don't show whether spin–orbit coupling has inverted the bands.", "Where empty 5f levels set the gap, that in r²SCAN can be far narrower than a hybrid functional's, and we haven't tested it against measurement.", "With spin–orbit coupling a gap in r²SCAN is usually too narrow, unless the bands are inverted, so it needn't be nearer the real one than the gap without."], "caution": "Some of these results are doubtful; see the notes after them.", "values": {"refractive_index_at_long_wavelengths": 2.05, "electronic_permittivity": 4.22, "refractive_index_at_589_nm": 2.17, "abbe_number": null, "onset_of_direct_absorption_at_1_per_μm_eV": 3.48, "onset_above_band_gap_eV": 1.05, "onset_of_direct_absorption_at_10_per_μm_eV": 3.52, "direct_absorption_at_589_nm_per_μm": 0, "efficiency_of_an_ideal_solar_cell_0.5_μm_thick_by_direct_absorption_percent": 4.0}, "structure": {"cell": {"a": 8.636}, "sites": [["Rb", "8c", 0.25, 0.25, 0.25], ["Ca", "4a", 0, 0, 0], ["Pu", "4b", 0.5, 0.5, 0.5], ["O", "24e", 0.2725, 0, 0]], "relaxed_in": "r²SCAN", "starting_structure": "a calculated one from the Alexandria database"}, "ground_state": {"method": "r²SCAN", "program": "dft", "energy_above_hull_meV_per_atom": 44, "magnetic_order": "none"}, "notes_on_the_results": {"notes": ["Every transition is moved up by 1.79 eV, which makes the least direct gap 2.44 eV, as in HSE06. That is also its band gap, to within 0.02 eV.", "The transition across r²SCAN's least direct gap, at a point near k = (0.96, 0.44, 0), is forbidden or nearly so: its Kane energy 2|p|²/m is under 0.01 eV. No transition at that point up to 3.0 eV higher has a mean Kane energy of 1 eV.", "Direct absorption that is under 1 per μm, but can still matter in a thick piece, begins at the least direct gap of 2.44 eV.", "Up to 9 eV, the mean ε₂, smoothed by 0.1 eV, has 5 peaks, of which the lowest in energy and the most prominent are 7.6 at 3.9 eV, 4.5 at 6.3 eV, 6.4 at 7.2 eV and 6.3 at 8.5 eV.", "The index rises by 0.0889 from 656 to 486 nm, for an Abbe number of 13.1, which doesn't count, since the crystal absorbs at or near those wavelengths.", "Sunlight (AM1.5G) offers 7.1 mA/cm² above the band gap of 2.43 eV, of which a film 500 nm thick on a mirror, with no reflection at its front, absorbs 2.1. With only the radiative loss of a perfect absorber with that gap, a film's efficiency would be 4.0%. That is as uncertain as the absorption near the edge.", "The shift exceeds the gap that it corrects, so the strength of the absorption near the edge is uncertain. If p, d or f levels of Pu form a band edge, spin–orbit coupling mixes them, which can brighten a weak or forbidden transition, though not one that parity forbids. r²SCAN misplaces the f levels of Pu, so the transitions from or to them are unreliable.", "Spin–orbit coupling, which is left out, narrows the least direct gap by 0.40 eV, and may move the onsets by as much. The absorption at 589 nm could then be much stronger. A solar cell's efficiency could be far from this one."]}, "run_times": {"this_property": ["HSE06 single point with band energies (10 atoms, 5×5×5 k-mesh, bands at 4 k-points): 33 s on 16 vCPUs (AMD EPYC).", "r²SCAN single point with independent-particle optics, 2 runs (10 atoms, 6×6×6 k-mesh): 20 s (1 k-point for the optics, 31 empty bands) and 2.0 min (51 empty bands, k·p interpolation between the k-points) on 4 vCPUs (Intel Xeon).", "Together these used 18 vCPU-minutes."]}}